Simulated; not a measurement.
{"formula": "Sr2InTeO6", "space_group": "P2_1/c", "property": "Bader charges", "method": {"name": "r²SCAN, with Bader's analysis of the density", "program": "our DFT code", "known_error": "In our tests on over 100 crystals, our DFT code's and VASP's mean charges of an element differed by 0.01 e in the median, and by about 0.3 e at most, in perchlorates, where our DFT code's match a calculation with all the electrons."}, "notes": ["A Bader charge is not an oxidation state: in a salt it's usually smaller, and in an alloy it also counts how the atoms share the space.", "Our own script averages the atoms' charges, and gives any maximum of the density on a bond between two like atoms of a non-metal or metalloid to those atoms.", "Electrons between the atoms, as in an electride, count as an atom's unless the density has a maximum there.", "The values leave out spin–orbit coupling."], "caution": "The crystal's structure or ground state is in some doubt; see the notes after the results.", "values": {"mean_charges_e": {"Sr": 1.64, "In": 1.89, "Te": 2.86, "O": -1.34}, "mean_basin_volumes_Å3": {"Sr": 16.5, "In": 11.8, "Te": 10.6, "O": 14.0}}, "structure": {"cell": {"a": 5.798, "b": 5.856, "c": 10.049, "beta": 125.15}, "sites": [["Sr", "4e", 0.258, 0.0353, 0.75], ["In", "2a", 0, 0, 0], ["Te", "2d", 0.5, 0, 0.5], ["O", "4e", 0.1835, 0.0203, 0.2588], ["O", "4e", 0.2619, 0.7064, 0.0388], ["O", "4e", 0.3371, 0.2225, 0.041]], "relaxed_in": "r²SCAN", "starting_structure": "a calculated one from the Alexandria database"}, "ground_state": {"method": "r²SCAN", "program": "our DFT code", "energy_above_hull_meV_per_atom": 102, "magnetic_order": "none"}, "notes_on_the_results": {"notes": ["The remaining notes are on the crystal's structure and ground state.", "By the formula's charges, its Te has a partly filled s shell, so in the real crystal those ions may split into two valences and open a gap. In our tests BaBiO₃, SrBiO₃ and BiO₂ were metals with one Bi site, but had gaps in lower forms with two."]}, "run_times": {"this_property": ["Our DFT code, r²SCAN single point with Bader charges (20 atoms, 336 k-points): 22 s on 16 vCPUs (AMD EPYC)."]}}